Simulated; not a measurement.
{"formula": "Sr2RhZn5", "space_group": "I4mm", "property": "electric field gradients and quadrupole couplings", "method": {"name": "r²SCAN", "program": "dft", "known_error": "In our tests on 74 crystals, 83 quadrupole couplings of various elements lay typically 10% from the measured ones, and within 25% four times in five, though small ones can be far off."}, "notes": ["The gradients are for atoms at rest. Vzz is the tensor's principal value of largest size. A coupling is the size of eQVzz/h, for the isotope's tabulated quadrupole moment Q (Stone, IAEA, INDC(NDS)-0833, 2021). A site's number counts its element's sites in the structure's order."], "caution": "Some of these results are doubtful; see the notes after them.", "structure": {"cell": {"a": 5.895, "c": 10.737}, "sites": [["Sr", "4b", 0, 0.5, 0], ["Rh", "2a", 0, 0, 0.129], ["Zn", "2a", 0, 0, 0.8873], ["Zn", "8c", 0.2458, 0.2458, 0.746]], "relaxed_in": "r²SCAN", "starting_structure": "a calculated one from the Alexandria database"}, "values": {"sites": {"Sr": {"Vzz_1e21_V_per_m2": -10.9, "asymmetry": 0.91, "isotope": "87Sr", "quadrupole_coupling_size_MHz": 80.2, "highest_NQR_line_MHz": 12.4}, "Rh": {"Vzz_1e21_V_per_m2": 1.64, "asymmetry": 0.0}, "Zn1": {"Vzz_1e21_V_per_m2": -2.4, "asymmetry": 0.0, "Vzz_axis": "along c (towards a neighbouring Rh)", "isotope": "67Zn", "quadrupole_coupling_size_MHz": 7.07, "highest_NQR_line_MHz": 2.12}, "Zn2": {"Vzz_1e21_V_per_m2": -9.13, "asymmetry": 0.25, "Vzz_axis": "along its bonds to Rh and Zn", "isotope": "67Zn", "quadrupole_coupling_size_MHz": 26.9, "highest_NQR_line_MHz": 7.98}}}, "ground_state": {"method": "r²SCAN", "program": "dft", "energy_above_hull_meV_per_atom": 99, "magnetic_order": "none"}, "notes_on_the_results": {"notes": ["At Sr and Rh, a coarser mesh of k-points may change the gradient by up to a quarter, or by 0.04 × 10²¹ V/m² where it is small.", "Where the asymmetry is near 1, Vzz's sign and axis say little."]}, "run_times": {"this_property": ["r²SCAN single point with electric field gradients (8 atoms, 2,304 k-points): 22 s on 16 vCPUs (AMD EPYC).", "r²SCAN single point with electric field gradients (8 atoms, 972 k-points): 40 s on 4 vCPUs (Intel Xeon).", "Together these used 8.5 vCPU-minutes."]}}